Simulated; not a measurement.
{"film": "amorphous In–Ga oxide (In:Ga = 1:1)", "defect": "one added H", "series": "Added H atoms in amorphous In–Ga oxide (In:Ga = 1:1), from site to site", "method": "Plane-wave PAW DFT in our DFT code, at the one k-point (¼, ¼, ¼) and at the film's own fixed lattice. r²SCAN found the structures, with the middle of a smooth cutoff at 330 eV in the searches and then at 540 eV. HSE06, DD-PBE0 and HISS are single points at those structures, at 510 eV. DD-PBE0 has 1/ε∞ = 0.275 of exact exchange, by the film's calculated ε∞, and HISS is a double range-separated hybrid. An even number of electrons was relaxed without spin, and then tested for a lower magnetic state in r²SCAN, but in the hybrids only at saddles with a narrow gap. \"HSE06, relaxed\" is no single point, but has each structure converged again in HSE06. At each charge DFT relaxed starting structures about the site, and for a full shell that stayed there a learned potential proposed more. The lowest form at the site was taken, which needn't be the lowest in the cell. Where hops were searched, it then settled, step by step, into any lower minimum that it reaches with its electrons kept, either over less than 0.2 eV or, if that minimum is no hop away, by a way no higher than its lowest hop. Values are for the settled form unless they say otherwise. H was searched throughout one sphere, of radius 3.5 Å about an O, so its forms lie at different places. At +1 it's a hydroxyl. At −1 it was searched as H⁻ on metal, and separately as a hydroxyl beside two electrons that metals trap within 4.2 Å of the H, and a level takes the lower of those in each method unless it says otherwise. That second search mostly began by drawing two metals together as the O between them made way. It had no learned potential, hops or settling, so how fast its form arises is unknown, and charge 0 wasn't started from it. A hop moves an O or H by over 1.5 Å to another site, or changes what an H is bonded to. It keeps any trapped electrons at every minimum and saddle on its way, and in r²SCAN has a barrier back of at least 0.15 eV. Its barrier is r²SCAN's highest saddle over the start, with no zero-point energy or correction for images. Where it has several, those within 0.1 eV of that one were tested too, and some lower ones, as where its prefactor is large. Its rate adds the waiting time over any of them that lengthens the wait by a quarter or more in some method. An untested one may still be the slowest. A rate is along that one way, and counts no time in any minimum but the start. A hop's end may fall further. A single hop may be undone, so these aren't the activation energies of diffusion. Climbing-image nudged elastic bands (NEBs) ran towards the likeliest neighbouring minima. A saddle was sought at each hump, and any that converged was relaxed down both sides, until saddles, or NEBs with no hump, joined the two ends, or a few rounds had run. The lowest hops found are given, with each sort of end in turn. Rates are from harmonic transition-state theory with quantum modes and no thermal expansion, times Skodje and Truhlar's tunnelling factor for a parabolic barrier. A prefactor is one saddle's rate divided by exp(−barrier/kT), so it includes the zero-point energy, which the barrier leaves out. Every method's rate has r²SCAN's prefactor, in which any other mode within 15 cm⁻¹ of zero counts as 15. The modes are the whole cell's, at the lower cutoff. Structures and charges are r²SCAN's. In, Ga and Zn count as bonded to O within 2.65, 2.35 and 2.5 Å, and to H within 2.45, 2.2 and 2.25. A bond to O is broken or made if it passes that by 0.15 Å on both sides. Coordinates are in Å from the O, the vacant site, the H or the middle of two H.", "film's_making": "The film is modelled by 8 cubic, periodic and stoichiometric cells of 180 atoms, with no surface and no hydrogen of their own. A learned potential cooled each from a melt, at 10 K/ps from 1,900 to 700 K, at no pressure. r²SCAN relaxed the cells to zero pressure, though a cube keeps a shear stress of about 1 GPa, and aged them: it put a vacancy (neutral, and +2) or a proton at each O, or a hydride beside each metal atom, relaxed, undid that and relaxed again, and kept any form that was over 0.04 eV lower with no O–O or metal–metal bond. A wider search can still find lower ones. A sputtered or ALD film isn't made so, and its structure may differ.", "known_errors": "At 34 sites r²SCAN's search was repeated with twice the effort and another seed. Of their 50 lowest barriers, 37 stayed within 0.05 eV. The rest moved by a median of 24%, and three several-fold, mostly as the defect began in another form. At the full cutoff and with opposite finite differences, 12 hops' r²SCAN prefactors moved by 0.08 of a decade (root mean square; 20%), but the harmonic approximation itself wasn't tested. Converged again in cells eight times as large, in r²SCAN at the lower cutoff, 61 barriers moved by 0.10 eV (root mean square; 12% of their mean), and most where the defect rearranges the film widely. Nine more had saddles whose filled level lay over r²SCAN's conduction edge or within 0.3 eV of it, and at least four of those ionised. Even with their electrons kept at the defect, the nine fell by 25% on average (17% in HSE06 at those structures), and two by over 75%. At the same structures, 31 r²SCAN barriers differed in VASP by 0.05 eV (root mean square; 6%). Against the RPA at the same structures, 36 barriers of defects with H were on average 12% lower in r²SCAN, and 7 to 8% in HSE06 and DD-PBE0, while HISS's scattered by 12%. For 24 of bare vacancies, the root mean square difference was 5% in HSE06 and DD-PBE0, 10% in r²SCAN and 14% in HISS. ", "lab_check": "We found no measurement of single hops in a film, or of H⁻'s, so only H⁺'s long-range diffusion was tested. For H⁺ in crystalline In₂O₃, HSE06's diffusivity at 450 °C was 6 times the measured one, within our bar of 30 times, but its activation energy was 44% (0.21 eV) too high, which misses our bar of 25%. In amorphous InGaZnO₄, HSE06's diffusivity (a geometric mean of eight cells) was off from four measured ones by a factor of 12 (from the logarithms' root mean square), within the bar of 30, being about 12 times too low at 100 °C and 19 times too high at 400. Its activation energy was 54% (0.44 eV) over the slope through those four, which misses the bar of 25%, and the other methods' were 46 to 68% over. The search was widened after the first comparison, in which HSE06 had a factor of 14 and 61%. The four are from one study, by way of a later paper's figure, of films rich in H whose ratio we took to be 1:1:1, and don't lie on one line: deuterium's slope up to 200 °C is 0.89 eV, and H's from 300 °C is 1.29. In crystalline ZnO, where we set no bar as measured slopes disagree, HSE06's diffusivity at 300 °C was about 85 times two measured ones, which traps may lower. Models of films' anneals and transistors' drift that were built on like calculations have missed their tests against measurements.", "cell": {"atoms": "In36 Ga36 O108", "side_Å": 13.21, "film's_density_g/cm³": 6.02}, "site": "cell 5, site 99, an O that was chosen at random, apart from its cell's others", "charges": [{"charge": "+1", "start": {"hydrogen_is": "a hydroxyl", "hydrogen": [{"nearest_O_Å": 0.971, "next_O_Å": 2.14, "between_those_O_Å": 3.08, "nearest_O's_metals": "Ga at 2.03 Å (5 O), Ga at 2.10 Å (5 O), In at 2.31 Å (6 O)", "Bader_charge_e": 0.58}]}, "search": "19 relaxations at neighbouring places, 25 NEBs and 36 saddles", "hops": [{"hop": "the proton moves to another O", "saddles_on_the_way": 2, "H_moves_Å": [2.3], "film's_change": {"furthest_move": "O by 0.75 Å", "move_over_0.5_Å": "2 O and 1 Ga", "bonds_broken": "1 Ga–O"}, "saddle": {"its_unstable_mode_moves_most": "H", "hydrogen": [{"nearest_O_Å": 1.172, "next_O_Å": 1.23, "between_those_O_Å": 2.35, "nearest_O's_metals": "Ga at 1.98 Å (5 O), Ga at 2.06 Å (5 O), In at 2.20 Å (6 O)", "Bader_charge_e": 0.62}], "atoms_within_3.5_Å_of_the_moving_H_xyz": "H 0.00 0.00 0.00; O -0.49 -0.13 1.06; O 0.51 -0.36 -1.06; Ga 0.53 -1.86 0.62; O 0.81 2.37 -0.08; Ga -0.96 0.12 -2.32; In -0.76 2.03 1.35; In 2.34 0.75 -1.33; O 1.23 -1.51 2.31; Ga -0.18 -0.44 2.99; O -1.00 -2.93 0.22; O -2.71 1.55 0.46; O -1.08 2.05 -2.23; O -2.78 -0.20 -2.00", "imaginary_wavenumber_cm⁻¹": 595}, "end": {"hydrogen_is": "a hydroxyl", "hydrogen": [{"nearest_O_Å": 0.998, "next_O_Å": 1.57, "between_those_O_Å": 2.54, "nearest_O's_metals": "Ga at 1.94 Å (5 O), In at 2.15 Å (5 O)", "Bader_charge_e": 0.63}]}, "end_over_the_start_eV": {"r²SCAN": 0.3, "HSE06": 0.26, "DD-PBE0": 0.26, "HISS": 0.24, "HSE06, relaxed": 0.26}, "barrier_eV": {"r²SCAN": 0.57, "HSE06": 0.57, "DD-PBE0": 0.58, "HISS": 0.63, "HSE06, relaxed": 0.57}, "barrier's_range_across_methods": {"eV": 0.06, "percent_of_their_mean": 10}, "zero-point_change_eV": -0.13, "other_saddles_that_slow_it": [{"over_r²SCAN's_highest_eV": {"r²SCAN": -0.09, "HSE06": -0.04, "DD-PBE0": -0.05, "HISS": -0.04}, "imaginary_wavenumber_cm⁻¹": 276, "zero-point_change_eV": -0.06, "prefactor_THz": {"100 °C": 56.0, "250 °C": 44.0, "400 °C": 40.0}}], "rates": {"100 °C": {"prefactor_THz": 410.0, "log10_of_the_rate_per_second": {"r²SCAN": 6.7, "HSE06": 6.5, "DD-PBE0": 6.3, "HISS": 5.6, "HSE06, relaxed": 6.5}, "range_in_decades": 1.1, "H's_rate_over_D's": 3.1}, "250 °C": {"prefactor_THz": 130.0, "log10_of_the_rate_per_second": {"r²SCAN": 8.4, "HSE06": 8.3, "DD-PBE0": 8.2, "HISS": 7.7, "HSE06, relaxed": 8.3}, "range_in_decades": 0.7, "H's_rate_over_D's": 2.3}, "400 °C": {"prefactor_THz": 73.0, "log10_of_the_rate_per_second": {"r²SCAN": 9.4, "HSE06": 9.3, "DD-PBE0": 9.2, "HISS": 8.9, "HSE06, relaxed": 9.4}, "range_in_decades": 0.5, "H's_rate_over_D's": 1.9}}, "notes": ["Its rates, and H's over D's (in r²SCAN), count the other saddle given too, while the barrier and the prefactor beside them are those of r²SCAN's highest alone. A height over it is from single points at both saddles, as the search left them, with spin tested only at a narrow gap. Relaxed HSE06 takes HSE06's."]}, {"hop": "the proton moves to another O", "saddles_on_the_way": 3, "at_the_highest": "a rearrangement on the way", "H_moves_Å": [3.64], "film's_change": {"furthest_move": "O by 0.90 Å", "move_over_0.5_Å": "4 O and 2 In", "bonds_broken": "1 In–O and 1 Ga–O", "bonds_made": "3 In–O"}, "saddle": {"its_unstable_mode_moves_most": "H", "hydrogen": [{"nearest_O_Å": 0.972, "next_O_Å": 2.2, "between_those_O_Å": 2.8, "nearest_O's_metals": "Ga at 1.97 Å (5 O), Ga at 2.09 Å (5 O), In at 2.22 Å (6 O)", "Bader_charge_e": 0.58}], "atoms_within_3.5_Å_of_the_moving_H_xyz": "H 0.00 0.00 0.00; O -0.86 -0.37 0.27; O 0.03 1.98 -0.97; Ga -0.19 -2.16 -0.59; O -0.11 -0.96 -2.12; In -1.51 1.73 0.53; Ga -0.80 -1.02 2.12; O 0.63 -2.10 1.25; In 1.62 0.30 -2.35; O 2.79 -0.16 -0.72; O 0.25 2.47 1.54; O 0.37 0.05 3.11; Ga 1.24 2.96 0.04; O -2.25 0.64 2.20", "imaginary_wavenumber_cm⁻¹": 44}, "end": {"hydrogen_is": "a hydroxyl", "hydrogen": [{"nearest_O_Å": 0.97, "next_O_Å": 2.03, "between_those_O_Å": 2.61, "nearest_O's_metals": "In at 2.17 Å (6 O), In at 2.23 Å (5 O), Ga at 2.34 Å (5 O)", "Bader_charge_e": 0.57}]}, "end_over_the_start_eV": {"r²SCAN": 0.03, "HSE06": 0.03, "DD-PBE0": 0.02, "HISS": 0.01, "HSE06, relaxed": 0.03}, "barrier_eV": {"r²SCAN": 0.69, "HSE06": 0.79, "DD-PBE0": 0.82, "HISS": 0.99, "HSE06, relaxed": 0.79}, "barrier's_range_across_methods": {"eV": 0.3, "percent_of_their_mean": 37}, "zero-point_change_eV": -0.06, "other_saddles_that_slow_it": [{"over_r²SCAN's_highest_eV": {"r²SCAN": -0.02, "HSE06": -0.11, "DD-PBE0": -0.13, "HISS": -0.24}, "imaginary_wavenumber_cm⁻¹": 771, "zero-point_change_eV": -0.13, "prefactor_THz": {"100 °C": 1000.0, "250 °C": 340.0, "400 °C": 190.0}}], "rates": {"100 °C": {"prefactor_THz": 140.0, "log10_of_the_rate_per_second": {"r²SCAN": 4.8, "HSE06": 3.5, "DD-PBE0": 3.0, "HISS": 0.8, "HSE06, relaxed": 3.4}, "range_in_decades": 4.0, "H's_rate_over_D's": 1.1}, "250 °C": {"prefactor_THz": 110.0, "log10_of_the_rate_per_second": {"r²SCAN": 7.3, "HSE06": 6.4, "DD-PBE0": 6.1, "HISS": 4.5, "HSE06, relaxed": 6.4}, "range_in_decades": 2.8, "H's_rate_over_D's": 1.3}, "400 °C": {"prefactor_THz": 100.0, "log10_of_the_rate_per_second": {"r²SCAN": 8.7, "HSE06": 8.1, "DD-PBE0": 7.8, "HISS": 6.6, "HSE06, relaxed": 8.0}, "range_in_decades": 2.1, "H's_rate_over_D's": 1.3}}, "notes": ["Its rates, and H's over D's (in r²SCAN), count the other saddle given too, while the barrier and the prefactor beside them are those of r²SCAN's highest alone. A height over it is from single points at both saddles, as the search left them, with spin tested only at a narrow gap. Relaxed HSE06 takes HSE06's."]}, {"hop": "the proton moves to another O", "saddles_on_the_way": 1, "H_moves_Å": [1.35], "film's_change": {"furthest_move": "In by 0.81 Å", "move_over_0.5_Å": "2 In and 2 O", "bonds_broken": "2 In–O", "bonds_made": "4 In–O and 1 Ga–O"}, "saddle": {"its_unstable_mode_moves_most": "H", "hydrogen": [{"nearest_O_Å": 1.143, "next_O_Å": 1.42, "between_those_O_Å": 2.54, "nearest_O's_metals": "Ga at 1.94 Å (4 O), In at 2.29 Å (5 O), In at 2.36 Å (6 O)", "Bader_charge_e": 0.61}], "atoms_within_3.5_Å_of_the_moving_H_xyz": "H 0.00 0.00 0.00; O -1.14 -0.12 -0.06; O 1.31 0.48 0.22; Ga -1.36 1.26 -1.40; In -1.00 0.62 2.18; O 1.27 -2.10 -0.69; O -0.45 2.53 -0.51; O 0.59 -0.69 2.64; Ga 2.71 -0.76 -0.44; Ga 2.02 0.41 2.11; O -0.49 0.67 -2.87; In -2.15 -1.99 -0.91; O 0.69 1.97 2.24; In 1.48 2.75 0.38", "imaginary_wavenumber_cm⁻¹": 724}, "end": {"hydrogen_is": "a hydroxyl", "hydrogen": [{"nearest_O_Å": 0.982, "next_O_Å": 2.08, "between_those_O_Å": 2.99, "nearest_O's_metals": "Ga at 1.92 Å (4 O), In at 2.21 Å (5 O)", "Bader_charge_e": 0.61}]}, "end_over_the_start_eV": {"r²SCAN": 0.37, "HSE06": 0.32, "DD-PBE0": 0.32, "HISS": 0.31, "HSE06, relaxed": 0.33}, "barrier_eV": {"r²SCAN": 0.8, "HSE06": 0.82, "DD-PBE0": 0.83, "HISS": 0.89, "HSE06, relaxed": 0.82}, "barrier's_range_across_methods": {"eV": 0.08, "percent_of_their_mean": 10}, "zero-point_change_eV": -0.1, "rates": {"100 °C": {"prefactor_THz": 200.0, "log10_of_the_rate_per_second": {"r²SCAN": 3.4, "HSE06": 3.2, "DD-PBE0": 3.1, "HISS": 2.3, "HSE06, relaxed": 3.2}, "range_in_decades": 1.1, "H's_rate_over_D's": 3.8}, "250 °C": {"prefactor_THz": 69.0, "log10_of_the_rate_per_second": {"r²SCAN": 6.1, "HSE06": 6.0, "DD-PBE0": 5.8, "HISS": 5.3, "HSE06, relaxed": 5.9}, "range_in_decades": 0.8, "H's_rate_over_D's": 2.6}, "400 °C": {"prefactor_THz": 40.0, "log10_of_the_rate_per_second": {"r²SCAN": 7.6, "HSE06": 7.5, "DD-PBE0": 7.4, "HISS": 6.9, "HSE06, relaxed": 7.5}, "range_in_decades": 0.6, "H's_rate_over_D's": 2.2}}}]}, {"charge": "−1", "start": {"hydrogen_is": "H on metal", "hydrogen": [{"nearest_O_Å": 2.363, "its_metals": "Ga at 1.74 Å (4 O), In at 1.91 Å (5 O)", "Bader_charge_e": -0.43}]}, "search": "43 relaxations at neighbouring places, 19 NEBs and 20 saddles", "ionising": "It can give electrons to the conduction band, as it becomes a hydroxyl. In r²SCAN the lowest such way found has its top 0.69 eV over the start. That is only an upper bound, and has no rate, since the band lies well over its true edge at this k-point.", "hops": [{"hop": "H moves among the metals", "saddles_on_the_way": 2, "H_moves_Å": [2.9], "film's_change": {"furthest_move": "O by 1.32 Å", "move_over_0.5_Å": "4 O and 1 In", "bonds_broken": "2 In–O", "bonds_made": "1 In–O and 3 Ga–O"}, "saddle": {"its_unstable_mode_moves_most": "H", "hydrogen": [{"nearest_O_Å": 2.363, "its_metals": "In at 1.93 Å (5 O), In at 2.23 Å (6 O)", "Bader_charge_e": -0.45}], "atoms_within_3.5_Å_of_the_moving_H_xyz": "H 0.00 0.00 0.00; In 1.19 -1.52 -0.09; In -2.18 -0.41 -0.27; O -0.82 -2.08 -0.78; O 2.32 0.13 0.77; Ga 2.26 1.44 -0.52; O -1.68 0.76 -2.02; O 0.75 2.44 -1.01; O -2.16 0.08 1.77; O 0.01 -2.34 1.70; Ga -0.64 2.19 -2.24; In -0.78 -0.85 2.99; O -1.04 2.95 1.40", "imaginary_wavenumber_cm⁻¹": 77}, "end": {"hydrogen_is": "H on metal", "hydrogen": [{"nearest_O_Å": 2.543, "its_metals": "In at 1.89 Å (5 O), In at 2.08 Å (5 O)", "Bader_charge_e": -0.44}]}, "end_over_the_start_eV": {"r²SCAN": -0.18, "HSE06": -0.13, "DD-PBE0": -0.12, "HISS": -0.03, "HSE06, relaxed": -0.13}, "barrier_eV": {"r²SCAN": 0.5, "HSE06": 0.48, "DD-PBE0": 0.48, "HISS": 0.5, "HSE06, relaxed": 0.46}, "barrier's_range_across_methods": {"eV": 0.05, "percent_of_their_mean": 9}, "zero-point_change_eV": -0.05, "other_saddles_that_slow_it": [{"over_r²SCAN's_highest_eV": {"r²SCAN": 0.0, "HSE06": 0.0, "DD-PBE0": 0.0, "HISS": 0.0}, "imaginary_wavenumber_cm⁻¹": 29, "zero-point_change_eV": -0.06, "prefactor_THz": {"100 °C": 160.0, "250 °C": 120.0, "400 °C": 100.0}}], "rates": {"100 °C": {"prefactor_THz": 130.0, "log10_of_the_rate_per_second": {"r²SCAN": 7.1, "HSE06": 7.4, "DD-PBE0": 7.4, "HISS": 7.0, "HSE06, relaxed": 7.7}, "range_in_decades": 0.6, "H's_rate_over_D's": 1.5}, "250 °C": {"prefactor_THz": 95.0, "log10_of_the_rate_per_second": {"r²SCAN": 8.9, "HSE06": 9.1, "DD-PBE0": 9.1, "HISS": 8.9, "HSE06, relaxed": 9.3}, "range_in_decades": 0.5, "H's_rate_over_D's": 1.3}, "400 °C": {"prefactor_THz": 83.0, "log10_of_the_rate_per_second": {"r²SCAN": 9.9, "HSE06": 10.1, "DD-PBE0": 10.1, "HISS": 9.9, "HSE06, relaxed": 10.2}, "range_in_decades": 0.4, "H's_rate_over_D's": 1.2}}, "notes": ["Its rates, and H's over D's (in r²SCAN), count the other saddle given too, while the barrier and the prefactor beside them are those of r²SCAN's highest alone. A height over it is from single points at both saddles, as the search left them, with spin tested only at a narrow gap. Relaxed HSE06 takes HSE06's."]}, {"hop": "H moves among the metals", "saddles_on_the_way": 2, "H_moves_Å": [3.36], "film's_change": {"furthest_move": "O by 1.14 Å", "move_over_0.5_Å": "7 O, 1 Ga and 1 In", "bonds_broken": "1 In–O and 2 Ga–O", "bonds_made": "4 In–O and 1 Ga–O"}, "saddle": {"its_unstable_mode_moves_most": "H", "hydrogen": [{"nearest_O_Å": 2.363, "its_metals": "Ga at 1.63 Å (4 O)", "Bader_charge_e": -0.45}], "atoms_within_3.5_Å_of_the_moving_H_xyz": "H 0.00 0.00 0.00; Ga -1.21 1.08 0.12; Ga 1.12 0.88 -1.76; O 0.66 -1.08 -1.99; O -0.66 1.59 -1.69; O -1.95 -0.11 1.54; O 1.05 -2.11 0.89; O -0.36 2.19 1.39; Ga 2.44 -0.79 0.81; Ga 0.52 -2.55 -0.85; O 2.66 0.26 -0.74; O 2.27 0.60 1.97; In -2.34 -2.00 0.75; O -1.31 -2.79 -0.92; Ga -0.83 -1.06 -3.05; In -0.95 0.61 3.30", "imaginary_wavenumber_cm⁻¹": 122}, "end": {"hydrogen_is": "H on metal", "hydrogen": [{"nearest_O_Å": 2.373, "its_metals": "Ga at 1.66 Å (5 O), Ga at 1.95 Å (4 O)", "Bader_charge_e": -0.48}]}, "end_over_the_start_eV": {"r²SCAN": 0.56, "HSE06": 0.75, "DD-PBE0": 0.79, "HISS": 0.96}, "barrier_eV": {"r²SCAN": 0.72, "HSE06": 0.88, "DD-PBE0": 0.91, "HISS": 1.07, "HSE06, relaxed": 0.88}, "barrier's_range_across_methods": {"eV": 0.35, "percent_of_their_mean": 39}, "zero-point_change_eV": -0.05, "rates": {"100 °C": {"prefactor_THz": 13.0, "log10_of_the_rate_per_second": {"r²SCAN": 3.4, "HSE06": 1.2, "DD-PBE0": 0.9, "HISS": -1.3, "HSE06, relaxed": 1.2}, "range_in_decades": 4.7, "H's_rate_over_D's": 1.1}, "250 °C": {"prefactor_THz": 10.0, "log10_of_the_rate_per_second": {"r²SCAN": 6.1, "HSE06": 4.5, "DD-PBE0": 4.3, "HISS": 2.7, "HSE06, relaxed": 4.6}, "range_in_decades": 3.4, "H's_rate_over_D's": 1.1}, "400 °C": {"prefactor_THz": 9.2, "log10_of_the_rate_per_second": {"r²SCAN": 7.6, "HSE06": 6.4, "DD-PBE0": 6.2, "HISS": 5.0, "HSE06, relaxed": 6.4}, "range_in_decades": 2.6, "H's_rate_over_D's": 1.1}}, "notes": ["At the end, relaxing in HSE06 led to another structure, with a move of 0.8 Å, so that has no value."]}]}], "note_on_the_runs": "A run of rough relaxations has up to four, with the time of all and the steps of the longest.", "run_times": ["rough r²SCAN relaxations of a search, in our DFT code, 17 runs (181 atoms): 126 to 613 s each on 8 vCPUs (AMD EPYC, Intel Xeon).", "rough r²SCAN bands, with their saddles and descents, in our DFT code, 44 runs (181 atoms): 215 to 2,763 s each on 8 vCPUs (AMD EPYC, Intel Xeon).", "r²SCAN saddle search and single point, in our DFT code, 6 runs (181 atoms): 318 to 522 s each on 8 vCPUs (AMD EPYC).", "single points in HSE06, DD-PBE0, HISS, with the search for lower states, in our DFT code, 9 runs (181 atoms): 38 to 50 s each on one H200.", "HSE06 saddle search and single point, in our DFT code, 5 runs (181 atoms): 30 to 33 s each on one H200.", "r²SCAN relaxation and single point, in our DFT code, 5 runs (181 atoms): 261 to 407 s each on 8 vCPUs (AMD EPYC).", "HSE06 relaxation and single point, in our DFT code (181 atoms): 26 s on one H100.", "the whole cell's rough r²SCAN force constants, by finite differences, in our DFT code, 7 runs (181 atoms): 179 to 199 s each on one H200.", "HSE06 relaxation and single point, in our DFT code, 4 runs (181 atoms): 22 to 28 s each on one H200.", "single points in HSE06, DD-PBE0, HISS, with the search for lower states, in our DFT code (181 atoms): 42 s on one H100.", "the whole cell's rough r²SCAN force constants, by finite differences, in our DFT code, 3 runs (181 atoms): 224 to 241 s each on one H100.", "single points in r²SCAN, HSE06, DD-PBE0, HISS, with the search for lower states, in our DFT code, 6 runs (181 atoms): 42 to 60 s each on one H100."]}